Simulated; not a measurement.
{"series": "Capture at the levels of Mo_Ga in zinc-blende GaP", "what_changes": "the charge", "about": "These values are gathered from the members' own records, and the series may have further members that aren't given here. A pair of members is compared in the methods that have both. The methods disagree on it if two put it in opposite orders, each by more than any stated margin, and it's otherwise too close to tell if one is within that margin. Signs are counted likewise. A percentage is null where the mean size is within the margin. Agreement between methods doesn't show that they're right.", "quantities": [{"quantity": "the level above the valence band, in eV", "methods_and_checks": ["DFT, in supercells of 120 to 224 sites, with the screened hybrid HSE06, r²SCAN with 1/ε∞ of exact exchange (DD-r²SCAN), the middle-range hybrid HISS and plain r²SCAN. Each has its own band edges and its own curves, along the line between the two charges' minima. A small v is a vacancy. HSE06's levels passed their lab check, missing 55 measured ones, mostly in Si, Ge and GaN, by 0.13 eV on average (10% of the gap), while HISS's and r²SCAN's failed it. HSE06's differences within a host missed by 0.14 eV, nearly their own mean size, its only three in oxides were about 0.4 eV too shallow, and no gate oxide or silicon nitride was checked."], "members": [{"member": "(+1/0)", "HSE06": 0.93, "DD-r²SCAN": 1.02, "HISS": 1.09, "r²SCAN": 0.74}, {"member": "(0/-1)", "HSE06": 1.45, "DD-r²SCAN": 1.48, "HISS": 1.74, "r²SCAN": 1.14}], "agreement": {"margin": 0.03, "all methods": {"on_each_member's_sign": {"agree": 2, "disagree": 0}, "on_each_pair's_order": {"agree": 1, "disagree": 0}}, "DD-r²SCAN against HSE06": {"on_each_member's_sign": {"agree": 2, "disagree": 0}, "on_each_pair's_order": {"agree": 1, "disagree": 0}, "mean_difference": 0.06, "mean_absolute_difference_as_percent_of_the_mean_size": 5.0, "mean_absolute_difference_in_changes_between_members_as_percent_of_their_mean_size": 11.5}, "HISS against HSE06": {"on_each_member's_sign": {"agree": 2, "disagree": 0}, "on_each_pair's_order": {"agree": 1, "disagree": 0}, "mean_difference": 0.225, "mean_absolute_difference_as_percent_of_the_mean_size": 18.9, "mean_absolute_difference_in_changes_between_members_as_percent_of_their_mean_size": 25.0}, "r²SCAN against HSE06": {"on_each_member's_sign": {"agree": 2, "disagree": 0}, "on_each_pair's_order": {"agree": 1, "disagree": 0}, "mean_difference": -0.25, "mean_absolute_difference_as_percent_of_the_mean_size": 21.0, "mean_absolute_difference_in_changes_between_members_as_percent_of_their_mean_size": 23.1}}}, {"quantity": "the mean of the two charges' relaxation energies, in eV", "methods_and_checks": ["DFT, in supercells of 120 to 224 sites, with the screened hybrid HSE06, r²SCAN with 1/ε∞ of exact exchange (DD-r²SCAN), the middle-range hybrid HISS and plain r²SCAN. Each has its own band edges and its own curves, along the line between the two charges' minima. A small v is a vacancy. These missed their lab check: 20 in HSE06, mostly in GaN, were too large by 0.17 eV on average (53% of their mean), as an offset and not a factor, though changes within a host were good to 28%."], "members": [{"member": "(+1/0)", "HSE06": 0.09, "DD-r²SCAN": 0.09, "HISS": 0.1, "r²SCAN": 0.08}, {"member": "(0/-1)", "HSE06": 0.09, "DD-r²SCAN": 0.09, "HISS": 0.09, "r²SCAN": 0.08}], "agreement": {"margin": 0.03, "all methods": {"on_each_member's_sign": {"agree": 2, "disagree": 0}, "on_each_pair's_order": {"agree": 0, "disagree": 0, "too_close_to_tell": 1}}, "DD-r²SCAN against HSE06": {"on_each_member's_sign": {"agree": 2, "disagree": 0}, "on_each_pair's_order": {"agree": 0, "disagree": 0, "too_close_to_tell": 1}, "mean_difference": 0.0, "mean_absolute_difference_as_percent_of_the_mean_size": 0.0, "mean_absolute_difference_in_changes_between_members_as_percent_of_their_mean_size": null}, "HISS against HSE06": {"on_each_member's_sign": {"agree": 2, "disagree": 0}, "on_each_pair's_order": {"agree": 0, "disagree": 0, "too_close_to_tell": 1}, "mean_difference": 0.005, "mean_absolute_difference_as_percent_of_the_mean_size": 5.6, "mean_absolute_difference_in_changes_between_members_as_percent_of_their_mean_size": null}, "r²SCAN against HSE06": {"on_each_member's_sign": {"agree": 2, "disagree": 0}, "on_each_pair's_order": {"agree": 0, "disagree": 0, "too_close_to_tell": 1}, "mean_difference": -0.01, "mean_absolute_difference_as_percent_of_the_mean_size": 11.1, "mean_absolute_difference_in_changes_between_members_as_percent_of_their_mean_size": null}}}]}